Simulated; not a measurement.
{"formula": "Dy3Cu4Si4", "space_group": "Immm", "property": "electric field gradients and quadrupole couplings", "method": {"name": "r²SCAN", "program": "our DFT code", "known_error": "In our tests on 74 crystals, 83 quadrupole couplings of various elements lay typically 10% from the measured ones, and within 25% four times in five, though small ones can be far off."}, "notes": ["The gradients are for atoms at rest. Vzz is the tensor's principal value of largest size. A coupling is the size of eQVzz/h, for the isotope's tabulated quadrupole moment Q (Stone, IAEA, INDC(NDS)-0833, 2021). A site's number counts its element's sites in the structure's order.", "In our tests on five metals of lanthanides with 4f in the core, each relaxed in both codes, our DFT code's and VASP's gradients at atoms other than the lanthanide and Pt differed by up to a quarter, and small ones and their asymmetries by more.", "Any hyperfine field from the 4f moments of Dy is left out.", "The remaining notes are on the crystal's structure and ground state.", "Dy is calculated as trivalent, with its 4f electrons held in the core, so their moment and levels are left out. Its PAW file is pslibrary's, regenerated with an added f projector that was set by agreement with VASP."], "caution": "Some of these results are doubtful; see the notes after them.", "structure": {"cell": {"a": 4.118, "b": 6.505, "c": 13.631}, "sites": [["Dy", "2a", 0, 0, 0], ["Dy", "4j", 0.5, 0, 0.3696], ["Cu", "8l", 0, 0.31, 0.3313], ["Si", "4h", 0, 0.1845, 0.5], ["Si", "4i", 0, 0, 0.216]], "relaxed_in": "r²SCAN", "starting_structure": "a calculated one from the Materials Project"}, "values": {"sites": {"Dy1": {"Vzz_1e21_V_per_m2": null}, "Dy2": {"Vzz_1e21_V_per_m2": null}, "Cu": {"Vzz_1e21_V_per_m2": -2.05, "asymmetry": 0.64, "Vzz_axis": "at 47° to its shortest bond (to Si)", "isotope": "63Cu", "quadrupole_coupling_size_MHz": 10.9, "highest_NQR_line_MHz": 5.8}, "Si1": {"Vzz_1e21_V_per_m2": 1.92, "asymmetry": 0.84}, "Si2": {"Vzz_1e21_V_per_m2": 2.9, "asymmetry": 0.72}}}, "ground_state": {"method": "r²SCAN", "program": "our DFT code", "energy_above_hull_meV_per_atom": 6, "magnetic_order_without_4f_moments": "none"}, "notes_on_the_results": {"notes": ["In 10²¹ V/m², Vzz comes out as +7.78 (asymmetry 0.62) at Dy1 and +7.02 (asymmetry 0.10) at Dy2. That isn't given as a value, since the 4f electrons are frozen as a round shell, which leaves out their own gradient.", "By Löwdin's projections, Cu's d orbitals hold 9.69 electrons, and dxy + dx²−y² − (dxz + dyz)/2 − dz² is +0.01, with z along the axis of Vzz. These counts move charge from anions to cations, so they compare only between sites with like neighbours, and to about 0.03 electron. A positive imbalance makes Vzz more positive, but uneven p orbitals, which aren't counted, often outweigh it.", "At Si1 and Si2, a coarser mesh of k-points may change the gradient by up to a quarter, or by 0.04 × 10²¹ V/m² where it is small.", "Where the asymmetry is near 1, Vzz's sign and axis say little."]}, "run_times": {"this_property": ["Our DFT code, r²SCAN single point with electric field gradients (11 atoms, 1,080 k-points): 25 s on 16 vCPUs (AMD EPYC).", "Our DFT code, r²SCAN single point with electric field gradients (11 atoms, 480 k-points): 28 s on 4 vCPUs (AMD EPYC).", "Our DFT code, r²SCAN single point (11 atoms, 480 k-points): 37 s on 4 vCPUs (AMD EPYC).", "Together these used 11 vCPU-minutes."]}}